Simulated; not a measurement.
{"material": "Pnma SrHfO₃(010) on Fm-3m Cu(100)", "what": "A dielectric film's permittivity, and the inverse capacitance of its ideal interface, calculated in r²SCAN+rVV10", "check_against_measurements": "The interface capacitance from this method failed its check against measurements, so it is only an ideal, abrupt interface's and shouldn't be taken for a real device's. On six measured capacitors it did worse than guessing, being about 60 m²/F too low for two of amorphous Al₂O₃, for which sapphire stood in, and from 7 too low to 9 too high for the others. The permittivities were far better than guessing, but also missed the bars that were set beforehand: the static one through a few crystals with soft modes, and the electronic one narrowly.", "cell": {"method": "Both lattices are from r²SCAN+rVV10 in VASP, and the electrode is strained to fit the film. This is the pair's smallest fit, whose faces needn't be those that would grow. The learned potential PET-MAD, with D3's dispersion, relaxed 32 placings and chose the endings and how the two lie. r²SCAN+rVV10 in our DFT code then relaxed the stack to 0.01 eV/Å, within any symmetry that it nearly had, and with the electrode's last 3 Å held where that potential left it. The DFT runs have no spin. It wasn't searched for unstable modes, and nothing tests whether the two would react.", "film": {"bulk_lattice_lengths_A": [5.779, 8.146, 5.761], "atoms": 70, "thickness_between_outer_atoms_A": 26.6, "plane_at_the_interface_before_relaxing": "2 Hf and 2 O"}, "electrode": {"bulk_lattice_lengths_A": [3.569, 3.569, 3.569], "atoms": 30, "thickness_between_outer_atoms_A": 8.7, "plane_at_the_interface_before_relaxing": "5 Cu", "strain_in_the_plane": "+2.4% and +2.1%"}, "shortest_distance_across": "2.02 Å, from the electrode's Cu to the film's O"}, "definitions": "The permittivity is along the film's normal. For a film of thickness t, 1/C per area is t/(ε ε₀) plus this one interface's inverse capacitance, and a capacitor's other interface adds its own. t counts from where the film would begin if all its atoms had the density of its middle, and each Å by which that plane is moved into the film adds 11.29/ε m²/F. A negative value only means that the film acts thinner than t. The added oxide thickness is the same quantity in Å of SiO₂. The electrode's imperfect screening is included. A small part of that, the Fermi level's rise within its bands, was worked out from its levels outside the program. Here t counts from 0.93 Å above the electrode's highest atom. Our DFT code's own output counts t from the input's dielectric_boundary, midway between the two sides, and lacks that small part, so it prints another value.", "with_relaxed_ions": {"method": "r²SCAN+rVV10, on 5×5 k-points with 0.15 eV of Gaussian smearing. A charged sheet over the film draws in 3×10¹² electrons per cm², and the values come from a straight line through the potential's change in the film. The ions relax in its field, at 0 K, with the film free along its normal and in shear but clamped in its plane. Constant forces cancel those that the first relaxation left.", "program": "Our DFT code (PAW, 500 eV)", "known_error": "The permittivity was a median of 4% from measurements at room temperature, on 39 crystals, but four of the five measured above 30 came out 18 to 110% too high. The inverse capacitance failed its check, and in trials on about 40 stacks a thicker film, a tighter relaxation or an electrode's finer k-mesh moved it by up to 0.8 m²/F, but for one that then fell into another structure.", "errors_from_the_lines_bend_and_any_leak_alone": {"permittivity": 0.2, "inverse_capacitance_m2_per_F": 0.04}, "static_permittivity": 28.5, "inverse_interface_capacitance_m2_per_F": 0.3, "added_oxide_thickness_A": 0.1}, "with_frozen_ions": {"method": "r²SCAN+rVV10, on 5×5 k-points with 0.15 eV of Gaussian smearing. A charged sheet over the film draws in 3×10¹² electrons per cm², and the values come from a straight line through the potential's change in the film. The ions are frozen.", "program": "Our DFT code (PAW, 500 eV)", "known_error": "The permittivity was 5% too high on average, against 36 measured crystals. This inverse capacitance wasn't compared with measurements. A k-mesh twice as fine moved it by up to 0.3 m²/F on ten electrodes. VASP repeated it within 0.5 on five of the six stacks that had a value in both codes.", "errors_from_the_lines_bend_and_any_leak_alone": {"permittivity": 0.006, "inverse_capacitance_m2_per_F": 0.06}, "electronic_permittivity": 4.09, "inverse_interface_capacitance_m2_per_F": -1.0, "added_oxide_thickness_A": -0.4}, "bulk_crystal": {"method": "The dielectric response of the film's bulk crystal in r²SCAN+rVV10, along the film's normal, at 0 K and in a fixed cell", "program": "our DFT code", "known_error": "Against measurements, the electronic value was 5% too high on average (41 crystals). The static one was a median of 5% off (43), but up to 60% too high where a mode is soft, and over three times too high in rutile.", "pressure_at_this_lattice_GPa": -0.3, "static_permittivity": 29.0, "electronic_permittivity": 4.09}, "structure": {"about": "As relaxed above. The first 70 atoms are the film's.", "cell_in_the_plane_A": [[5.761, 0.0], [0.0, 5.779]], "symbols": "Sr Sr O O O O Hf Hf O O Sr Sr O O O O Hf Hf O O Sr Sr O O O O Hf Hf O O Sr Sr O O O O Hf Hf O O Sr Sr O O O O Hf Hf O O Sr Sr O O O O Hf Hf O O Sr Sr O O O O Hf Hf O O Cu Cu Cu Cu Cu Cu Cu Cu Cu Cu Cu Cu Cu Cu Cu Cu Cu Cu Cu Cu Cu Cu Cu Cu Cu Cu Cu Cu Cu Cu", "positions_A": "3.03 0.20 43.13; 5.68 3.09 43.13; 3.26 2.73 43.28; 5.45 5.62 43.28; 1.20 1.71 41.50; 1.75 4.60 41.50; 0.05 0.01 41.28; 2.90 2.90 41.28; 4.61 4.07 41.00; 4.10 1.18 41.00; 2.93 5.61 39.18; 5.78 2.72 39.18; 2.54 2.97 39.21; 0.41 0.08 39.21; 4.16 1.24 37.46; 4.55 4.13 37.46; 2.92 2.88 37.17; 0.03 -0.01 37.17; 1.67 4.52 36.88; 1.28 1.63 36.88; 2.89 0.14 35.13; 0.06 3.03 35.13; 3.32 2.79 35.13; 5.40 5.68 35.13; 1.29 1.62 33.40; 1.67 4.51 33.40; 0.04 -0.01 33.10; 2.92 2.88 33.10; 4.55 4.13 32.80; 4.17 1.24 32.80; 2.95 5.61 31.06; 5.77 2.72 31.06; 2.51 2.96 31.06; 0.44 0.08 31.06; 4.17 1.24 29.33; 4.55 4.13 29.33; 2.92 2.88 29.03; 0.04 -0.01 29.03; 1.66 4.51 28.73; 1.29 1.62 28.73; 2.88 0.14 26.99; 0.07 3.03 26.99; 3.33 2.79 26.99; 5.39 5.68 26.99; 1.29 1.62 25.26; 1.66 4.51 25.26; 0.04 -0.01 24.96; 2.92 2.88 24.96; 4.54 4.13 24.66; 4.17 1.24 24.66; 2.95 5.62 22.92; 5.76 2.73 22.92; 2.51 2.96 22.92; 0.45 0.07 22.93; 4.19 1.26 21.20; 4.53 4.14 21.20; 2.91 2.87 20.90; 0.04 5.76 20.91; 1.66 4.50 20.60; 1.30 1.61 20.60; 2.88 0.13 18.82; 0.07 3.02 18.83; 3.32 2.79 18.85; 5.39 5.68 18.86; 1.32 1.56 17.21; 1.63 4.45 17.21; 5.79 -0.01 16.89; 2.91 2.89 16.86; 4.62 4.05 16.64; 4.10 1.14 16.64; 1.03 3.52 6.00; 1.60 5.25 7.66; 1.03 3.51 9.39; 1.59 5.24 11.09; 0.91 3.55 12.79; 1.61 5.18 14.49; 2.18 1.21 6.00; 2.76 2.94 7.66; 2.19 1.21 9.39; 2.74 2.96 11.14; 2.20 1.13 12.79; 2.71 2.97 14.19; 4.48 2.37 6.00; 5.06 4.10 7.66; 4.48 2.37 9.39; 5.04 4.12 11.07; 4.54 2.35 12.80; 4.97 4.04 14.65; 5.64 0.05 6.00; 0.45 1.79 7.66; 5.64 0.06 9.37; 0.46 1.77 11.09; 5.61 0.06 12.91; 0.59 1.77 14.52; 3.33 4.68 6.00; 3.91 0.63 7.66; 3.32 4.68 9.38; 3.93 0.64 11.08; 3.39 4.76 12.81; 3.88 0.79 14.67"}, "run_times": ["structure search with the learned potential PET-MAD and D3 (100 atoms): 245 s on 16 vCPUs (AMD EPYC).", "r²SCAN+rVV10 relaxation of the stack in our DFT code (100 atoms): 736 s on 16 vCPUs (AMD EPYC).", "r²SCAN+rVV10 gating of the stack with frozen ions in our DFT code (100 atoms): 1,086 s on 16 vCPUs (AMD EPYC).", "r²SCAN+rVV10 gating of the stack with relaxed ions in our DFT code (100 atoms): 2,088 s on 32 vCPUs (AMD EPYC).", "r²SCAN+rVV10 dielectric response of the bulk crystal in our DFT code (20 atoms): 150 s on 16 vCPUs (AMD EPYC)."]}